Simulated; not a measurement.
{"formula": "CdZnTeSe", "space_group": "P3m1", "property": "spontaneous polarisation and its reversal", "method": {"name": "r²SCAN+rVV10, with a search for a non-polar structure from which the Berry phase could be followed, at 0 K", "program": "The DFT code, with our own scripts for that search", "known_error": "In our tests on eight crystals a second program repeated the reference's energy within about 4 meV per atom, but those references all had sound paths to their crystals, and lay less than 200 meV per atom above them."}, "notes": ["The reference was relaxed with its symmetry held, and is given with its own axes, origin and order of sites.", "References were sought only in the crystal's primitive cell. An antipolar order that needs a larger cell wasn't tried, and could lie far lower, even below the crystal.", "The values leave out spin–orbit coupling.", "The remaining notes are on the crystal's structure and ground state.", "The ground state's two gaps alone don't show whether spin–orbit coupling has inverted the bands.", "With spin–orbit coupling a gap in r²SCAN+rVV10 is usually too narrow, unless the bands are inverted, so it needn't be nearer the real one than the gap without."], "caution": "Some of these results are doubtful; see the notes after them.", "structure": {"cell": {"a": 4.268, "c": 7.159}, "sites": [["Cd", "1a", 0, 0, 0], ["Zn", "1b", "1/3", "2/3", 0.4616], ["Te", "1b", "1/3", "2/3", 0.8285], ["Se", "1a", 0, 0, 0.3667]], "relaxed_in": "r²SCAN+rVV10", "starting_structure": "a calculated one from the Alexandria database"}, "values": {"spontaneous_polarisation_μC_per_cm2": null, "switching_barrier_upper_bound_meV_per_atom": null, "polar_well_depth_upper_bound_meV_per_atom": null, "ideal_switching_field_upper_bound_MV_per_cm": null, "reference_energy_above_the_crystal_meV_per_atom": 218, "reference_structure": {"space_group": "P-6m2", "cell": {"a": 4.629, "c": 6.053}, "sites": [["Cd", "1a", 0, 0, 0], ["Zn", "1d", "1/3", "2/3", 0.5], ["Te", "1c", "1/3", "2/3", 0], ["Se", "1b", 0, 0, 0.5]]}}, "ground_state": {"method": "r²SCAN+rVV10", "program": "dft", "energy_above_hull_meV_per_atom": 107, "magnetic_order": "none"}, "notes_on_the_results": {"notes": ["No polarisation or barrier is given. The reference is a non-polar structure halfway to the reversed crystal, but it has no gap, or one under 0.15 eV, in r²SCAN+rVV10 (whose gaps are usually too narrow). Each atom is taken straight to a nearby place of its kind in the reversed copy, so routes on which a group turns far, and most on which layers slide, aren't tried.", "With no path to it, a reference this high says little of how firmly the crystal is polar, and no depth is given for the polar well.", "The search went on to far references, which take a large shear, or a shift of over 1.2 Å for some atom or 0.56 Å as a root mean square, but any that DFT was given couldn't be relaxed, or changed too far as it relaxed.", "The remaining notes are on the crystal's structure and ground state.", "In r²SCAN+rVV10, a gap as narrow as this crystal's is often half the real one, or less."]}, "run_times": {"this_property": ["r²SCAN+rVV10 relaxation, 4 runs (4 atoms): from 16 s (196 k-points, 8 steps) to 25 s (180 k-points, 12 steps) on 4 vCPUs (AMD EPYC), summing to 77 s.", "r²SCAN+rVV10 relaxation, 2 runs (4 atoms): 10 s (2,268 k-points, 4 steps) and 11 s (2,475 k-points, 5 steps) on 16 vCPUs (AMD EPYC).", "Together these used 11 vCPU-minutes."]}}